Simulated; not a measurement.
{"formula": "Ti2CrPtN", "space_group": "P4/mmm", "property": "magnetic moments under pressure", "method": {"name": "r²SCAN, from cells of slightly less and more volume with the shape and atoms relaxed, at 0 K", "program": "dft", "known_error": "In our tests of r²SCAN on three strongly magnetic metals, the net moment's fall with pressure was within 12% of the measured one in two of them, but three times too small in YFe₂, and in 29 crystals whose d ln m/d ln V was 1 or more, another meta-GGA found no magnetic order in half, and typically differed by a factor of two in the rest."}, "notes": ["The values leave out spin–orbit coupling.", "The remaining notes are on the crystal's structure and ground state.", "r²SCAN can give a metal moments that are too large, or that the real one lacks, and can choose the wrong order.", "r²SCAN puts the magnetic metals Cr, Fe and Co too low in energy beside many of their compounds, so this crystal's energy above the hull may be too high."], "caution": "The crystal's structure or ground state is in some doubt; see the notes after the results.", "structure": {"cell": {"a": 4.088, "c": 3.918}, "sites": [["Ti", "2e", 0, 0.5, 0.5], ["Cr", "1a", 0, 0, 0], ["Pt", "1c", 0.5, 0.5, 0], ["N", "1b", 0, 0, 0.5]], "relaxed_in": "r²SCAN", "starting_structure": "a calculated one from the Alexandria database"}, "values": {"log_moment_slope_with_log_volume": 1.12, "hydrostatic_bulk_modulus_GPa": 205}, "ground_state": {"method": "r²SCAN", "program": "dft", "energy_above_hull_meV_per_atom": 61, "magnetic_order": "antiferromagnetic"}, "notes_on_the_results": {"notes": ["With 2% less and more volume (steps of 0.02 in ln V), and the shape and atoms relaxed, in the same magnetic order, the pressure changes by +4.28 and −3.92 GPa, which is a bulk modulus of 205 GPa. Each 1% of volume changes a by 0.32% and c by 0.35%.", "The integral of the spin density's size, which is 0.67 μB per atom, changes by −2.29% when squeezed and by +2.21% when stretched, so d ln m/d ln V is 1.12.", "The remaining notes are on the crystal's structure and ground state.", "In its magnetic order, a distortion strains the crystal by up to 0.4%, which is averaged out in the structure that is given."]}, "run_times": {"this_property": ["r²SCAN relaxation in a fixed cell, 6 runs (10 atoms, 700 k-points, spin-polarised, 1 step): 8 to 33 s each on 16 vCPUs, summing to 1.9 min."]}}